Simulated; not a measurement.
{"formula": "BeCdSn2P4", "space_group": "I-4", "property": "electric field gradients and quadrupole couplings", "method": {"name": "r²SCAN", "program": "dft", "known_error": "In our tests on 74 crystals, 83 quadrupole couplings of various elements lay typically 10% from the measured ones, and within 25% four times in five, though small ones can be far off."}, "notes": ["The gradients are for atoms at rest. Vzz is the tensor's principal value of largest size. A coupling is the size of eQVzz/h, for the isotope's tabulated quadrupole moment Q (Stone, IAEA, INDC(NDS)-0833, 2021). A site's number counts its element's sites in the structure's order.", "Spin–orbit coupling is left out, which can move the gradients at and beside Sn. In our tests it moved some heavy elements' by next to nothing, and Bi's in Bi₂Se₃ by over half.", "The remaining notes are on the crystal's structure and ground state.", "The gap in r²SCAN is typically 20 to 30% too narrow, by our tests."], "values": {"sites": {"Be": {"Vzz_1e21_V_per_m2": 0.023, "asymmetry": 0.0, "Vzz_axis": "along c", "isotope": "9Be", "quadrupole_coupling_size_MHz": 0.029, "highest_NQR_line_MHz": 0.014}, "Cd": {"Vzz_1e21_V_per_m2": -2.07, "asymmetry": 0.0}, "Sn1": {"Vzz_1e21_V_per_m2": 4.86, "asymmetry": 0.0}, "Sn2": {"Vzz_1e21_V_per_m2": -3.53, "asymmetry": 0.0}, "P": {"Vzz_1e21_V_per_m2": -6.97, "asymmetry": 0.75}}}, "structure": {"cell": {"a": 5.638, "c": 11.347}, "sites": [["Be", "2a", 0, 0, 0], ["Cd", "2c", 0, 0.5, 0.25], ["Sn", "2b", 0, 0, 0.5], ["Sn", "2d", 0, 0.5, 0.75], ["P", "8g", 0.2232, 0.2279, 0.8858]], "relaxed_in": "r²SCAN", "starting_structure": "a calculated one from the Open Quantum Materials Database"}, "ground_state": {"method": "r²SCAN", "program": "dft", "energy_above_hull_meV_per_atom": 28, "magnetic_order": "none"}, "run_times": {"this_property": ["r²SCAN single point with electric field gradients (8 atoms, 200 k-points): 11 s on 4 vCPUs (AMD EPYC)."]}}